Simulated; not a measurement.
{"formula": "CaCu5Al7", "space_group": "Imm2", "property": "surface energy and work function", "of": {"face": "(0 1 1)", "terminations": ["Al, with Al at 0.15 Å and 2 Al at 0.91 Å beneath it as cut", "CaCu2, with CuAl at 1.37 Å beneath it as cut"]}, "method": {"name": "r²SCAN on a slab", "program": "dft", "known_error": "In our r²SCAN tests, work functions were 0.2 eV too low on average and up to 0.7 (37 faces of 16 crystals), and five elements' mean surface energies within 21% of measurement; compounds' are untested."}, "notes": ["The surface stress is rough: in our test on one face of a metal, it went from 0.8 to 1.9 N/m with the mesh and the thickness.", "The cut breaks 28.9 Cu–Al (2.50 to 2.71 Å), 19.2 Ca–Al (3.03 to 3.23 Å), 6.4 Ca–Cu (3.31 Å) and 3.2 Al–Al (2.75 Å) bonds per nm², for the two new faces together.", "The slab's two sides differ, so its energy and stress are their means, and any pair of numbers is in the order of the terminations.", "The slab is bare and stoichiometric. A learned potential (PET-OMat) chose its cut and starting positions, from which r²SCAN relaxed it, with its middle held. A reconstruction may have been missed, and no other thickness was tried."], "structure": {"cell": {"a": 5.082, "b": 8.704, "c": 8.655}, "sites": [["Ca", "2a", 0, 0, 0], ["Cu", "2b", 0, 0.5, 0.274], ["Cu", "8e", 0.2486, 0.2523, 0.7499], ["Al", "2a", 0, 0, 0.3517], ["Al", "2a", 0, 0, 0.6561], ["Al", "2b", 0, 0.5, 0.7303], ["Al", "4d", 0, 0.2882, 0.4946], ["Al", "4d", 0, 0.3484, 0.0099]], "relaxed_in": "r²SCAN", "starting_structure": "a calculated one from the Alexandria database", "slab": {"atoms": 26, "thickness_A": 12.3, "surface_cell": {"a": 5.08, "b": 6.64, "gamma": 67.5}}}, "values": {"mean_surface_energy_J_per_m2": 1.46, "work_function_eV": [4.39, 3.07], "mean_tensile_surface_stress_averaged_over_directions_N_per_m": 1.7, "outer_atoms_move_out_from_slab_middle_A": [{"Al": -0.09}, {"Ca": 0.17, "Cu": -0.2}]}, "ground_state": {"method": "r²SCAN", "program": "dft", "energy_above_hull_meV_per_atom": 0, "magnetic_order": "none"}, "notes_on_the_results": {"notes": ["Another cut of this face gives 1.39 J/m², as the mean of its two sides."]}, "run_times": {"this_property": ["The learned potential PET-OMat, first guess at the structure, which DFT may not use (13 atoms): 11 s on 4 vCPUs (AMD EPYC).", "The learned potential PET-OMat, screening and relaxations of candidate slabs, 4 runs (at most 112 atoms): from 47 s (1 face) to 3.7 min (12 faces) on 16 vCPUs, summing to 6.7 min.", "r²SCAN relaxation in a fixed cell, 6 runs (cell with vacuum): from 47 s (39 atoms, 36 k-points, 4 steps) to 7.6 min (78 atoms, 20 k-points, 6 steps) on 16 vCPUs, summing to 15 min.", "r²SCAN single point, 11 runs: from 20 s (13 atoms, 11×11×11 k-mesh) to 6.9 min (78 atoms, 45 k-points, cell with vacuum) on 16 vCPUs, summing to 20 min.", "Together these used 11 vCPU-hours.", "These runs were for 6 cuts of its faces together."]}}